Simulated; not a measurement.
{"formula": "C5H6ClN3", "space_group": "P2_1/c", "property": "relaxed structure and formation energy", "method": {"name": "r²SCAN+rVV10", "program": "dft", "known_error": "On molecular and organic crystals with hydrogen in our tests, none with a Hubbard U, it put 14 formation energies 0.1 eV per atom below their measured enthalpies, and made volumes 5% too small, on average. Its competing phases and elements may have used any of our builds. Put on one zero, their energies agreed within 0.13 meV per atom in nine of ten, but about one magnetic run in fifty ended in another state."}, "notes": ["The hull is built from a list of measured and predicted phases of these elements, in the same method. Most of those were relaxed by a learned potential and then loosely by DFT, which in a few left the potential's cell as it was.", "The formation energy leaves out zero-point energy, which matters with so much hydrogen, and in our tests those of compounds rich in N–H bonds lay 0.06 to 0.19 eV per atom below their measured enthalpies.", "The cohesive energy is relative to free atoms, and not to free molecules.", "An organic compound can lie far above the hull and still keep, since its bonds change only over high barriers.", "The groups are judged by their atoms' distances, and leave out bonds to metals.", "A label such as C1 counts that element's sites, in the structure's order.", "The formation energy is relative to graphite, H₂ molecules, N₂ molecules and Cl₂ molecules.", "In a crystal of molecules, the gap in r²SCAN+rVV10 was typically 35 to 45% narrower than by G₀W₀ in our tests."], "values": {"formation_energy_eV_per_atom": -0.041, "energy_above_hull_meV_per_atom": 318, "cohesive_energy_eV_per_atom": 4.59, "band_gap_eV": 3.43, "gap_is_direct": false, "least_direct_gap_eV": 3.44, "density_g_per_cm3": 1.66, "volume_Å3_per_atom": 9.57, "magnetic_order": "none", "covalent_groups_of_non_metals_per_formula_unit": {"C5H6ClN3": 1}, "dimensions_of_bonding": 0, "is_polar": false, "nearest_neighbours_Å": {"H–N": 1.02, "C–H": 1.08, "C–N": 1.34, "C–C": 1.37, "C–Cl": 1.74}, "neighbours": {"C1 and C2": "1 H at 1.08 Å and 2 C at 1.37 to 1.40 Å (C–C–C 118 to 119°)", "C3": "2 C at 1.37 and 1.41 Å (120° apart) and 1 Cl at 1.74 Å", "C4": "1 H at 1.09 Å, 1 N at 1.34 Å and 1 C at 1.38 Å (N–C–C 124°)", "C5": "2 N at 1.34 and 1.36 Å and 1 C at 1.41 Å", "H1, H2 and H3": "1 C at 1.08 to 1.09 Å", "H4 and H5": "1 N at 1.02 Å, facing 1 N at 2.09 to 2.16 Å (N–H···N 148 to 154°)", "H6": "1 N at 1.02 Å, facing 1 N at 2.39 Å (N–H···N 153°)", "N1": "2 C at 1.34 Å (119° apart)", "N2": "1 H at 1.02 Å, 1 C at 1.36 Å and 1 N at 1.41 Å (C–N–N 121°)", "N3": "2 H at 1.02 Å (106° apart) and 1 N at 1.41 Å", "Cl": "1 C at 1.74 Å"}, "lowest_mixture_of_other_formulas": [{"formula": "NH4Cl", "space_group": "P-43m", "share_of_atoms": 0.4, "formation_energy_eV_per_atom": -0.706, "structure_is_from": "the Materials Project"}, {"formula": "C3H6N6", "space_group": "P2_1/c", "share_of_atoms": 0.333, "formation_energy_eV_per_atom": -0.23}, {"formula": "C", "share_of_atoms": 0.267}], "energy_above_that_mixture_meV_per_atom": 318}, "measured": ["Measured at an unlisted temperature: a = 11.637 Å, b = 3.906 Å, c = 13.946 Å and β = 103.46° (Wang et al., Acta Crystallographica E, 2010; COD 2227643). The relaxed volume is 6.8% smaller. In the measured cell, the relaxed fractional coordinates put every atom but H within 0.08 Å of its measured place, and every H within 0.23 Å. A measured place of H is often rough, above all where it was found with X-rays, which hardly see H and put it too near the atom that it is bonded to.", "Measured: volume 10.27 Å³/atom (293 K, diffraction).", "Measured: volume 10.92 Å³/atom (293 K, diffraction)."], "structure": {"cell": {"a": 11.508, "b": 3.751, "c": 13.732, "beta": 104.25}, "sites": [["C", "4e", 0.11, 0.0986, 0.1152], ["C", "4e", 0.1296, 0.561, 0.7097], ["C", "4e", 0.2039, 0.1193, 0.0701], ["C", "4e", 0.2429, 0.6917, 0.7525], ["C", "4e", 0.3179, 0.5161, 0.6192], ["H", "4e", 0.0231, 0.206, 0.0776], ["H", "4e", 0.0581, 0.5852, 0.7477], ["H", "4e", 0.262, 0.676, 0.325], ["H", "4e", 0.4006, 0.0824, 0.0034], ["H", "4e", 0.4417, 0.0506, 0.8124], ["H", "4e", 0.4951, 0.0806, 0.3701], ["N", "4e", 0.335, 0.6722, 0.7093], ["N", "4e", 0.4131, 0.0183, 0.0774], ["N", "4e", 0.4775, 0.158, 0.8817], ["Cl", "4e", 0.1842, 0.1941, 0.4515]], "relaxed_in": "r²SCAN+rVV10", "before_relaxation": {"source": "a measured one from the Crystallography Open Database", "space_group": "P2_1/c", "cell": {"a": 11.637, "b": 3.906, "c": 13.946, "beta": 103.46}, "sites": [["C", "4e", 0.1135, 0.0998, 0.1171], ["C", "4e", 0.1322, 0.5562, 0.7109], ["C", "4e", 0.2048, 0.1177, 0.0728], ["C", "4e", 0.2422, 0.6808, 0.7512], ["C", "4e", 0.318, 0.5159, 0.6203], ["H", "4e", 0.0399, 0.1882, 0.0866], ["H", "4e", 0.0716, 0.5732, 0.7439], ["H", "4e", 0.2545, 0.7146, 0.3127], ["H", "4e", 0.402, 0.092, 0.0174], ["H", "4e", 0.446, 0.086, 0.8179], ["H", "4e", 0.491, 0.126, 0.3702], ["N", "4e", 0.3341, 0.6634, 0.7085], ["N", "4e", 0.411, 0.0136, 0.0777], ["N", "4e", 0.4802, 0.1524, 0.8827], ["Cl", "4e", 0.1872, 0.2016, 0.4568]]}}, "notes_on_the_results": {"notes": ["DFT reaches this structure both by itself and after a learned potential has taken the relaxation's first steps. No distortion of lower symmetry was looked for, except any that an order of spins or orbitals brings, so the crystal may be unstable against one.", "Its volume ends 7% smaller than in the measured structure from which it began. The calculation leaves out thermal and zero-point expansion.", "The strongest bonds, judged by their lengths, form separate C₅H₆N₃Cl groups, and the shortest contact between those is H–N at 2.09 Å. Between atoms other than H it is N–N at 3.00 Å.", "Another structure of this formula, in space group P2_1/c too, made of separate C₅H₆N₃Cl molecules whose atoms are bonded differently, lies 101 meV per atom below the crystal. That structure has a formation energy of −0.143 eV per atom and 10.2 Å³ per atom, and is listed with 60 atoms in its primitive cell. On its own mesh of k-points, that structure's gap is 3.9 eV in r²SCAN+rVV10.", "No moments survive from a start with parallel spins.", "The band gap is indirect, from a point near k = (0.25, 0.02, 0.33) to the zone-boundary point k = (0.5, 0, 0). At their nearest, the two edges' k-points lie 0.19 Å⁻¹ apart. The least direct gap lies at the zone-boundary point k = (0.5, 0, 0). Here k is in the reciprocal axes of the conventional cell."]}, "run_times": {"relaxation_and_ground_state": ["The learned potential PET-MAD, first guess at the structure, which DFT may not use (60 atoms): 48 s on 4 vCPUs (AMD EPYC).", "r²SCAN+rVV10 single point, 2 runs (60 atoms, 18 k-points, spin-polarised): 9 to 14 s each on 16 vCPUs.", "r²SCAN+rVV10 relaxation, 5 runs (60 atoms): from 13 s (18 k-points, 2 steps) to 26 s (72 k-points, 2 steps) on 16 vCPUs (Intel Xeon), summing to 1.8 min.", "r²SCAN+rVV10 single point with band energies, 2 runs (60 atoms, 18 k-points): 22 s (bands at 22 k-points) and 24 s (bands at 51 k-points) on 16 vCPUs (Intel Xeon).", "Together these used 50 vCPU-minutes."]}}